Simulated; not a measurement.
{"formula": "TiNb2Sb", "space_group": "Ama2", "property": "plasma frequency and Fermi velocity", "method": {"name": "r²SCAN", "program": "The DFT code and BoltzTraP2 26.3.1", "known_error": "In our tests on 28 metals, its plasma frequencies missed the measured ones by 13% in the median and were mostly too high, most of all in the magnets Fe and FeSn, at 1.7 and 2.6 times the measured."}, "notes": ["BoltzTraP2 interpolated the bands from 596 irreducible k-points. The sums over the Fermi surface are at 300 K, without spin–orbit coupling. The plasma frequency is Drude's, unscreened. All electrons are taken to have one mean free path λ, which isn't calculated. Correlations that make electrons heavier are left out."], "values": {"plasma_frequency_eV": 3.05, "rms_fermi_velocity_1e5_m_per_s": 2.32, "resistivity_times_mean_free_path_1e-16_ohm_m2": 13.5, "lowest_plasma_frequency_eV": 2.97, "highest_plasma_frequency_eV": 3.1, "resistivity_times_mean_free_path_along_best_axis_1e-16_ohm_m2": 13.2, "resistivity_times_mean_free_path_along_worst_axis_1e-16_ohm_m2": 13.8}, "structure": {"cell": {"a": 5.265, "b": 7.407, "c": 7.442}, "sites": [["Ti", "4b", 0.25, 0.1286, 0], ["Nb", "4a", 0, 0, 0.3848], ["Nb", "4b", 0.25, 0.3766, 0.2525], ["Sb", "4b", 0.25, 0.2569, 0.6289]], "relaxed_in": "r²SCAN", "starting_structure": "a calculated one from the Open Quantum Materials Database"}, "ground_state": {"method": "r²SCAN", "program": "dft", "energy_above_hull_meV_per_atom": 14, "magnetic_order": "none"}, "notes_on_the_results": {"notes": ["The plasma frequency is 3.10 eV along b, 3.08 along c and 2.97 along a, with a root mean square of 3.05. On their own k-mesh, these sums have 1.20 states per eV and atom at the Fermi level.", "The resistivity times λ is 13.2 × 10⁻¹⁶ Ω m² along a, 13.5 along b and 13.8 along c, with a harmonic mean of 13.5."]}, "run_times": {"this_property": ["r²SCAN single point with band energies (8 atoms, 320 k-points, bands at 93 k-points): 33 s on 4 vCPUs (AMD EPYC).", "r²SCAN single point with band energies, 4 runs (8 atoms, 320 k-points): from 11 s (bands at 244 k-points) to 20 s (bands at 596 k-points) on 16 vCPUs (AMD EPYC), summing to 61 s.", "BoltzTraP2, band interpolation and Boltzmann transport, 3 runs (8 atoms): from 4 s (9 bands, 93 irreducible k-points) to 5 s (10 bands, 596 irreducible k-points) on 4 vCPUs (AMD EPYC), summing to 13 s.", "Together these used 19 vCPU-minutes."]}}